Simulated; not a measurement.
{"title": "On CuCl₂(001), one Cu atom takes 1 tfac in exchange for the surface's halide", "sort": "ligand exchange", "process": "A model of a step in thermal atomic layer etching. Materials and reagents are varied systematically, so this pair needn't be a known or workable etch.", "surface": "CuCl₂(001). The reacting atom is one of the top Cu atoms, chosen for its low coordination. It starts with 4 Cl as neighbours, of which no Cl is terminal.", "notation": "Each energy is that of its equation's right side less the left, so it's negative where energy is released. What isn't in square brackets is a gas. tfac is trifluoroacetylacetonate.", "series": [{"series": "On chlorides, heavier halides and chlorinated surfaces, a metal atom takes 1 tfac in exchange for the surface's halide", "what_changes": "the surface", "here": "CuCl₂(001)"}, {"series": "On CuCl₂(001), one Cu atom takes 1 of an anionic ligand in exchange for the surface's halide", "what_changes": "the ligand", "here": "tfac"}, {"series": "On CuCl₂(001), one Cu atom takes one tfac after another", "what_changes": "their number", "here": 1}], "method": {"slab": "The slab was cut from the crystal, at r²SCAN+rVV10's lattice, as a stoichiometric and nonpolar one whose ending the learned potential PET-MAD chose. Both its sides were relaxed in r²SCAN+rVV10 before its lowest atoms were held. Its ions start in high spin, all parallel. The searches for lower electronic states keep that order, and no Hubbard U is used. For this record DFT relaxed all but the 30 held atoms of the slab's 90 (Cu₃₀Cl₆₀), in a periodic cell of 13.04 by 13.04 Å at 101° (1.67 nm²) that is 27.5 Å high.", "dft": "Plane-wave PAW DFT in our DFT code, with a cutoff of 570 eV (around which the plane waves fade out), the Γ point alone, Gaussian smearing of 0.02 eV and a dipole correction. Each gas is one molecule in a box, at the same cutoff. Structures were converged on r²SCAN+rVV10's own forces, to 0.03 eV/Å unless a doubt says otherwise, by our optimiser, in which a learned potential only chooses the next point. Each energy is then a single point with a search for lower electronic states, magnetic ones included. The values in HSE06-D3(BJ), rev-vdW-DF2 and RPBE are such single points on r²SCAN+rVV10's structures, and not those methods' own minima or saddles. RPBE has no dispersion term, so can put a state that dispersion binds, as it does a large adsorbed molecule, far too high.", "search": "Each changed surface was searched with the potential PET-MAD-S 1.6, learned from r²SCAN without spin, with D3(BJ) added, in 144 to 480 relaxations from random starts, short hot dynamics, ligands placed anew and hops of anions. The lowest forms were then annealed and ranked again by a second learned potential, for further starts. Only forms in which every ligand is whole and bonded to the reacting atom, and no other metal atom has moved by over 1.6 Å, were counted. Those counts include a deeper search, from new starts and with more moves of anions, for the surface without its Cu atom and 2 Cl. The vacancy was also searched without the limit on moves, which gained 0.1 eV at most. More starts were then made from these states' forms and their relatives' (with other ligands, or more or fewer, on this slab or a like one), and most were first relaxed and ranked with a second learned potential. Such a start led DFT to the given form of [the surface with 1 tfac on its Cu atom and 1 Cl fewer]. This record's counts and times leave out that ranking, and the starts that weren't kept. Molecules' shapes and spins were searched with the learned potential OrbMol-v2. DFT relaxed the lowest one or few of each, and its own lowest is given. A lower form may exist.", "crystal": "The bulk crystal is CuCl₂ in the space group C2/m, relaxed in r²SCAN+rVV10, with a 7×7×4 mesh of k-points. It starts as a ferromagnet, and its largest moment in μB ends at 0.7 in HSE06-D3(BJ), 0.5 in RPBE, 0.5 in rev-vdW-DF2 and 0.6 in r²SCAN+rVV10."}, "known_errors": ["This sort missed our check against the temperatures at which chlorosilanes and TiCl₄ begin to etch fluoride powders, which tests only an order. Over 17 cases, the energy of an atom's whole removal from one flat face in r²SCAN+rVV10 put 28 of 38 like pairs (74%) in the measured order, where the mark was 75% and chance gives 50%. Those cases rest on seven slabs, and no other ligand or sort of surface was tested.", "A search with twice the effort and another seed led DFT to a form of one of the changed surfaces over 0.1 eV lower in 11 of 46 repeated cases (by up to 1.33 eV). Those repeats were made without any deeper search. On halides, slabs with 1.5 to 2.1 times the atoms changed 12 cases' energies by 0.076 eV on average (2.1% of their mean size), and by at most 0.22. VASP, on the same structures and where it found the same total moments, changed 26 cases' energies by 0.035 eV on average (1.3% of their mean size), and by at most 0.18. A finer k-mesh changed 24 cases' energies by 0.007 eV on average (0.2% of their mean size), and by at most 0.08.", "With two or more ligands on the atom, one search alone can miss a far lower form. ", "Molecules and crystals passed our check of the changes between like cases, against measured or tabulated enthalpies, which include the vibrations that these energies lack. r²SCAN+rVV10's mean errors, with their shares of the enthalpies' mean size, were 0.17 eV (5%) for 19 sublimations of halides, 0.10 eV (9%) for 13 gaseous dimers and adducts, 0.31 eV (33%) for 9 gas reactions that each exchange two to four F for Cl (half of it from InF₃ alone) and 0.33 eV (35%) for 4 reactions that form gaseous acetylacetonates. In the first two groups its values mostly lie above the enthalpies. On r²SCAN+rVV10's structures the four shares were 4, 8, 50 and 52% in HSE06-D3(BJ); 11, 10, 39 and 46% in rev-vdW-DF2; 43, 42, 41 and 53% in RPBE; 4, 5, 35 and 24% in ωB97M-V.", "Energies are electronic ones, extrapolated to no smearing, with no zero-point, thermal or entropy terms and no spin–orbit coupling. They hold for this slab and coverage, and the slab's size wasn't varied for this case.", "These are differences between minima. No barrier was calculated, nor any decomposition of the ligands, and each gas is the one written molecule, though some would condense or form larger ones."], "values": [{"quantity": "energy to take up the last ligand from its acid", "definition": "[the starting surface] + Htfac → [the surface with 1 tfac on its Cu atom and 1 Cl fewer] + HCl", "eV": {"r²SCAN+rVV10": 1.16, "HSE06-D3(BJ)": 1.21, "rev-vdW-DF2": 1.11}}, {"quantity": "energy for the atom to leave with its ligands", "definition": "[the surface with 1 tfac on its Cu atom and 1 Cl fewer] → [the surface without its Cu atom and 2 Cl] + CuCl(tfac)", "eV": {"r²SCAN+rVV10": 2.01, "HSE06-D3(BJ)": 2.14, "rev-vdW-DF2": 1.51}}, {"quantity": "energy for the atom to leave as its plain halide", "definition": "[the starting surface] → [the surface without its Cu atom and 2 Cl] + CuCl₂", "eV": {"r²SCAN+rVV10": 3.57, "HSE06-D3(BJ)": 3.71, "rev-vdW-DF2": 2.79, "RPBE": 1.26}, "agreement": "The 3 methods with dispersion agree on the sign, and span 0.92 eV, or 26% of r²SCAN+rVV10's value. RPBE, without dispersion, has the same sign as r²SCAN+rVV10."}, {"quantity": "energy of the whole removal from this site", "definition": "[the starting surface] + Htfac → [the surface without its Cu atom and 2 Cl] + CuCl(tfac) + HCl", "eV": {"r²SCAN+rVV10": 3.17, "HSE06-D3(BJ)": 3.35, "rev-vdW-DF2": 2.62, "RPBE": 1.22}, "agreement": "The 3 methods with dispersion agree on the sign, and span 0.73 eV, or 23% of r²SCAN+rVV10's value. RPBE, without dispersion, has the same sign as r²SCAN+rVV10."}, {"quantity": "energy of the whole removal from the bulk crystal", "definition": "[one Cu atom's share of the bulk crystal] + Htfac → CuCl(tfac) + HCl", "eV": {"r²SCAN+rVV10": 1.62, "HSE06-D3(BJ)": 1.75, "rev-vdW-DF2": 1.39, "RPBE": 0.49}, "agreement": "The 3 methods with dispersion agree on the sign, and span 0.36 eV, or 22% of r²SCAN+rVV10's value. RPBE, without dispersion, has the same sign as r²SCAN+rVV10."}], "notes": ["In 3 of the slabs the program warned of a lower magnetic state than the order that is kept.", "In RPBE and rev-vdW-DF2 a slab has next to no gap where r²SCAN+rVV10 gives it one, so those values are less sure.", "HSE06-D3(BJ)'s values are less sure, since the program warned of the surface without its Cu atom and 2 Cl (lower energy magnetic state).", "rev-vdW-DF2's values are less sure, since the program warned of the starting surface, the surface with 1 tfac on its Cu atom and 1 Cl fewer, the surface without its Cu atom and 2 Cl and CuCl₂ (lower energy magnetic state, fractionally occupied shell).", "RPBE's values are less sure, since the program warned of the starting surface, the surface with 1 tfac on its Cu atom and 1 Cl fewer, the surface without its Cu atom and 2 Cl and CuCl₂ (lower energy magnetic state, changed orbitals)."], "states": {"about": "All of these are r²SCAN+rVV10's, unless a key names another method. An atom's number is its place in the cell, and a bonded neighbour is any atom within about 1.3 times the sum of the covalent radii. Atoms' moments are Hirshfeld's. A slab's gap and edges are those of the whole thin slab at its k-points, surface states and underside included, so they aren't the material's own. Where a molecule has no bound empty level, its LUMO is a state of its box. The dipole is the whole cell's, and is positive where its positive end is on top. Numbers differ from state to state. Positions are those of the reacting atom, its ligands and their bonded neighbours, or of the atoms around a vacancy, with the vacuum along +z.", "each": [{"state": "the starting surface", "formula": "Cu₃₀Cl₆₀", "bonded_neighbours_Å": {"Cu22": "Cl46 2.28, Cl54 2.28, Cl73 2.28, Cl81 2.28"}, "bonds_that_tie_it_to_the_surface_Å": {"Cu22": [2.28, 2.28, 2.28, 2.28]}, "bader_charges_e": {"Cu22": 1.01}, "moments_muB": {"cell": 30.0, "Cu22": 0.58, "sizes on the other Cu": "0.58 to 0.58"}, "gap_eV": {"r²SCAN+rVV10": 0.87, "HSE06-D3(BJ)": 2.53}, "band_edges_from_the_vacuum_eV": {"r²SCAN+rVV10": {"highest_filled": -7.12, "lowest_empty": -6.25}, "HSE06-D3(BJ)": {"highest_filled": -7.99, "lowest_empty": -5.46}}, "dipole_e_Å": 0.0, "positions_Å": "Cu22 5.84 7.99 13.11; Cl46 7.50 8.77 11.75; Cl54 5.40 6.21 11.75; Cl73 6.27 9.77 14.47; Cl81 4.18 7.21 14.47"}, {"state": "the surface with 1 tfac on its Cu atom and 1 Cl fewer", "formula": "Cu₃₀C₅H₄O₂Cl₅₉F₃", "other_starts_relaxed_by_dft_lie_higher_by_eV": [0.1, 0.3, 0.32, 0.43, 0.5], "bonded_neighbours_Å": {"Cu22": "O99 1.98, Cl54 2.27, Cl73 2.28, Cl46 2.31"}, "bonds_that_tie_it_to_the_surface_Å": {"Cu22": [2.27, 2.28, 2.31]}, "ligands'_bonds_to_metal_atoms_Å": ["tfac: O99–Cu22 1.98, O99–Cu25 2.01"], "rise_from_its_starting_place_Å": 0.17, "bader_charges_e": {"Cu22": 1.06, "O90": -1.12, "O99": -1.19, "sum over the ligands": -0.55}, "moments_muB": {"cell": 30.0, "Cu22": 0.59, "sizes on the other Cu": "0.57 to 0.58"}, "gap_eV": {"r²SCAN+rVV10": 0.55, "HSE06-D3(BJ)": 1.82}, "band_edges_from_the_vacuum_eV": {"r²SCAN+rVV10": {"highest_filled": -7.19, "lowest_empty": -6.64}, "HSE06-D3(BJ)": {"highest_filled": -7.79, "lowest_empty": -5.97}}, "dipole_e_Å": -0.34, "positions_Å": "Cu22 5.84 7.91 13.28; Cu25 3.83 5.50 13.26; Cl46 7.41 8.79 11.83; Cl54 5.41 6.22 11.82; Cl73 6.21 9.76 14.55; O90 3.45 7.10 18.63; C91 2.74 7.28 17.66; C92 1.23 7.56 17.91; F93 0.90 8.79 17.46; F94 0.91 7.49 19.19; F95 0.46 6.68 17.23; C96 3.08 7.29 16.25; C97 4.32 7.10 15.72; C98 5.54 6.89 16.53; O99 4.42 7.06 14.38; H100 2.26 7.44 15.57; H101 5.32 6.98 17.58; H102 5.94 5.89 16.33; H103 6.31 7.60 16.24"}, {"state": "Htfac", "formula": "C₅H₅O₂F₃", "bonded_neighbours_Å": {"H1": "O11 1.02"}, "bader_charges_e": {"H1": 0.65, "O11": -1.19}}, {"state": "HCl", "formula": "HCl", "bonded_neighbours_Å": {"H1": "Cl2 1.28"}, "bader_charges_e": {"H1": 0.29, "Cl2": -0.29}}, {"state": "the surface without its Cu atom and 2 Cl", "formula": "Cu₂₉Cl₅₈", "other_starts_relaxed_by_dft_lie_higher_by_eV": [0.18, 0.59], "bonded_neighbours_Å": {"Cl53": "Cu24 2.13, Cu10 2.65", "Cl45": "Cu18 2.13, Cu6 2.65", "Cu24": "Cl53 2.13, Cl84 2.23, Cl61 2.26, Cl81 2.55", "Cu18": "Cl45 2.13, Cl69 2.23, Cl39 2.26, Cl70 2.55", "Cu10": "Cl54 2.27, Cl51 2.28, Cl62 2.29, Cl59 2.32, Cl53 2.65", "Cu6": "Cl54 2.27, Cl51 2.28, Cl46 2.29, Cl43 2.32, Cl45 2.65"}, "moments_muB": {"cell": 29.0, "sizes on the other Cu": "0.57 to 0.59"}, "gap_eV": {"r²SCAN+rVV10": 0.5, "HSE06-D3(BJ)": 2.05}, "dipole_e_Å": 0.07, "positions_Å": "Cu6 9.26 7.32 13.03; Cu10 7.19 4.78 13.03; Cu18 7.91 10.75 12.78; Cu24 3.55 5.42 12.78; Cl45 7.45 8.87 11.88; Cl53 5.30 6.25 11.88"}, {"state": "CuCl(tfac)", "formula": "CuC₅H₄O₂ClF₃", "bonded_neighbours_Å": {"Cu1": "O3 1.86, O12 1.87, Cl2 2.07"}, "bader_charges_e": {"Cu1": 1.07, "Cl2": -0.55, "O3": -1.14, "O12": -1.16}, "moments_muB": {"molecule": 1.0, "Cu1": 0.58, "Cl2": 0.17, "O12": 0.11}, "homo_lumo_gap_eV": {"r²SCAN+rVV10": 1.45, "HSE06-D3(BJ)": 3.15}, "positions_Å": "Cu1 7.58 8.69 10.98; Cl2 7.01 8.14 12.89; O3 8.54 10.14 10.29; C4 8.78 10.27 9.05; C5 9.59 11.54 8.76; F6 8.92 12.62 9.17; F7 10.76 11.51 9.40; F8 9.84 11.70 7.45; C9 8.43 9.44 8.01; C10 7.69 8.26 8.21; C11 7.31 7.40 7.05; O12 7.29 7.85 9.35; H13 8.72 9.70 7.01; H14 6.22 7.44 6.92; H15 7.56 6.36 7.26; H16 7.79 7.72 6.13"}, {"state": "CuCl₂", "formula": "CuCl₂", "bonded_neighbours_Å": {"Cu1": "Cl2 2.03, Cl3 2.03"}, "bader_charges_e": {"Cu1": 0.87, "Cl3": -0.43}, "moments_muB": {"molecule": 1.0, "Cu1": 0.49, "Cl2": 0.26, "Cl3": 0.26}}]}, "run_times": ["r²SCAN+rVV10 relaxation in our DFT code, with the learned potential PET-MAD choosing the steps, 14 runs (87 to 103 atoms): 189 to 1,280 s each on 16 vCPUs (AMD EPYC, AMD EPYC 9755, Intel Xeon).", "r²SCAN+rVV10 single point in our DFT code, with a search for lower electronic states, 14 runs (87 to 103 atoms): 120 to 632 s each on 16 vCPUs (AMD EPYC, AMD EPYC 9755, Intel Xeon).", "search for low forms with the learned potential PET-MAD and D3(BJ), 5 runs (87 to 103 atoms): 1,309 to 1,837 s each on 16 vCPUs (AMD EPYC).", "search for low forms with the learned potential PET-MAD and D3(BJ) (90 atoms): 885 s on 32 vCPUs (Intel Xeon).", "rev-vdW-DF2 single point in our DFT code, with a search for lower electronic states, 4 runs (87 to 103 atoms): 92 to 354 s each on 16 vCPUs (AMD EPYC, AMD EPYC 9755).", "RPBE single point in our DFT code, with a search for lower electronic states, 4 runs (87 to 103 atoms): 75 to 238 s each on 16 vCPUs (AMD EPYC, AMD EPYC 9755).", "HSE06-D3(BJ) single point in our DFT code, with a search for lower electronic states, 3 runs (87 to 90 atoms): 19 to 24 s each on one H200.", "anneals by molecular dynamics, and relaxations with a learned potential, and not DFT, 3 runs (87 to 103 atoms): 73 to 108 s each on one shared H100.", "HSE06-D3(BJ) single point in our DFT code, with a search for lower electronic states (103 atoms): 44 s on one H100.", "search for a molecule's low forms with the learned potential OrbMol-v2, 4 runs (2 to 16 atoms): 9 to 101 s each on 8 vCPUs (AMD EPYC, Intel Xeon).", "r²SCAN+rVV10 relaxation of a molecule in our DFT code, with the learned potential OrbMol-v2 choosing the steps, 4 runs (2 to 16 atoms): 13 to 314 s each on 16 vCPUs (AMD EPYC, Intel Xeon).", "r²SCAN+rVV10 single point of a molecule in our DFT code, with a search for lower electronic states, 2 runs (15 to 16 atoms): 43 to 226 s each on 16 vCPUs (AMD EPYC, Intel Xeon).", "rev-vdW-DF2 single point of a molecule in our DFT code, with a search for lower electronic states, 2 runs (15 to 16 atoms): 20 to 139 s each on 16 vCPUs (AMD EPYC, Intel Xeon Platinum 8259CL).", "RPBE single point of a molecule in our DFT code, with a search for lower electronic states, 2 runs (15 to 16 atoms): 10 to 69 s each on 16 vCPUs (AMD EPYC, Intel Xeon).", "HSE06-D3(BJ) single point of a molecule in our DFT code, with a search for lower electronic states, 2 runs (3 to 15 atoms): 17 to 19 s each on one H200.", "ωB97M-V single point of a molecule in our DFT code, with a search for lower electronic states, 2 runs (3 to 15 atoms): 19 to 22 s each on one H200.", "r²SCAN+rVV10 single point of a molecule in our DFT code, with a search for lower electronic states, 2 runs (2 to 3 atoms): 37 to 78 s each on 8 vCPUs (AMD EPYC).", "rev-vdW-DF2 single point of a molecule in our DFT code, with a search for lower electronic states, 2 runs (2 to 3 atoms): 21 to 66 s each on 8 vCPUs (AMD EPYC).", "RPBE single point of a molecule in our DFT code, with a search for lower electronic states, 2 runs (2 to 3 atoms): 9 to 74 s each on 8 vCPUs (AMD EPYC).", "HSE06-D3(BJ) single point of a molecule in our DFT code, with a search for lower electronic states (2 atoms): 17 s on 8 vCPUs (AMD EPYC).", "ωB97M-V single point of a molecule in our DFT code, with a search for lower electronic states (2 atoms): 60 s on 8 vCPUs (AMD EPYC).", "HSE06-D3(BJ) single point of a molecule in our DFT code, with a search for lower electronic states (16 atoms): 18 s on one H100.", "ωB97M-V single point of a molecule in our DFT code, with a search for lower electronic states (16 atoms): 27 s on one H100.", "r²SCAN+rVV10 single point of the bulk crystal in our DFT code, with a search for lower electronic states (3 atoms): 8 s on 16 vCPUs (AMD EPYC).", "rev-vdW-DF2 single point of the bulk crystal in our DFT code, with a search for lower electronic states (3 atoms): 7 s on 16 vCPUs (AMD EPYC).", "RPBE single point of the bulk crystal in our DFT code, with a search for lower electronic states (3 atoms): 7 s on 16 vCPUs (AMD EPYC).", "HSE06-D3(BJ) single point of the bulk crystal in our DFT code, with a search for lower electronic states (3 atoms): 12 s on one H100."]}